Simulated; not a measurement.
{"formula": "CaMn(PO4)2", "space_group": "C2/m", "property": "band gap and magnetic moments under pressure", "method": {"name": "r²SCAN+U (U = 1.7 eV on Mn), from cells of slightly less and more volume with the shape and atoms relaxed, at 0 K", "program": "dft", "known_error": "In our tests of r²SCAN on nine mostly stiff crystals without moments, the gap's dE/d ln V was on average 1.0 eV from the measured one and its dE/dP 7 meV per GPa, though a soft crystal's error per GPa can be many times that, and those tests say nothing of a magnet's slopes."}, "notes": ["The remaining notes are on the crystal's structure and ground state.", "In our tests on oxides, the gap in r²SCAN with a U missed measured ones by 0.5 eV on average, and was about as often too wide as too narrow.", "r²SCAN+U can choose the wrong magnetic order, or give one to a crystal that really has none."], "values": {"gap_slope_with_pressure_meV_per_GPa": 45.6, "gap_slope_with_log_volume_eV": -3.55, "least_direct_gap_slope_with_log_volume_eV": -3.55, "log_moment_slope_with_log_volume": 0.27, "hydrostatic_bulk_modulus_GPa": 77.9}, "structure": {"cell": {"a": 7.771, "b": 5.142, "c": 6.946, "beta": 92.45}, "sites": [["Ca", "2a", 0, 0, 0], ["Mn", "2c", 0, 0, 0.5], ["P", "4i", 0.3637, 0, 0.7163], ["O", "4i", 0.2356, 0, 0.5435], ["O", "4i", 0.2932, 0, 0.9141], ["O", "8j", 0.0201, 0.2528, 0.3003]], "relaxed_in": "r²SCAN+U (U = 1.7 eV on Mn)", "starting_structure": "a calculated one from the Open Quantum Materials Database"}, "ground_state": {"method": "r²SCAN+U", "program": "dft", "energy_above_hull_meV_per_atom": 0, "band_gap_eV": 1.92, "magnetic_order": "antiferromagnetic"}, "notes_on_the_results": {"notes": ["With 2% less and more volume (steps of 0.02 in ln V), and the shape and atoms relaxed, in the same magnetic order, the pressure changes by +1.64 and −1.48 GPa, which is a bulk modulus of 77.9 GPa. Each 1% of volume changes a by 0.43%, b by 0.10% and c by 0.45%, and the angles too.", "The r²SCAN+U gap changes by +72 meV when squeezed and by −70 meV when stretched, so dE/d ln V is −3.55 eV and dE/dP is 45.6 meV per GPa.", "The least direct gap changes by +72 meV when squeezed and by −70 meV when stretched, so its dE/d ln V is −3.55 eV and its dE/dP is 45.6 meV per GPa.", "The integral of the spin density's size, which is 0.28 μB per atom, changes by −0.52% when squeezed and by +0.55% when stretched, so d ln m/d ln V is 0.27."]}, "run_times": {"this_property": ["r²SCAN+U relaxation in a fixed cell, 9 runs (24 atoms, 160 k-points, spin-polarised): from 45 s (4 steps) to 71 s (5 steps) on 16 vCPUs (AMD EPYC), summing to 8.6 min.", "r²SCAN+U single point with band energies, 3 runs (24 atoms, 160 k-points, spin-polarised): from 32 s (bands at 79 k-points) to 50 s (bands at 83 k-points) on 16 vCPUs (AMD EPYC), summing to 2.0 min.", "Together these used 2.8 vCPU-hours."]}}